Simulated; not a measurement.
{"formula": "V4W3Mo", "space_group": "Pmmm", "property": "electric field gradients and quadrupole couplings", "method": {"name": "r²SCAN", "program": "dft", "known_error": "In our tests on 74 crystals, 83 quadrupole couplings of various elements lay typically 10% from the measured ones, and within 25% four times in five, though small ones can be far off."}, "notes": ["Spin–orbit coupling is left out, which can move the gradients at and beside W. In our tests it moved some heavy elements' by next to nothing, and Bi's in Bi₂Se₃ by over half."], "caution": "Some of these results are doubtful; see the notes after them.", "values": {"sites": null}, "structure": {"cell": {"a": 3.067, "b": 4.332, "c": 8.658}, "sites": [["V", "1a", 0, 0, 0], ["V", "1c", 0, 0, 0.5], ["V", "2r", 0, 0.5, 0.2513], ["W", "1f", 0.5, 0.5, 0], ["W", "2s", 0.5, 0, 0.2493], ["Mo", "1h", 0.5, 0.5, 0.5]], "relaxed_in": "r²SCAN", "starting_structure": "a calculated one from the Alexandria database"}, "ground_state": {"method": "r²SCAN", "program": "dft", "energy_above_hull_meV_per_atom": 7, "magnetic_order": "none"}, "notes_on_the_results": {"notes": ["The gradients are for atoms at rest. Vzz is the tensor's principal value of largest size, in 10²¹ V/m², and η its asymmetry. C_Q is the size of eQVzz/h, for ⁵¹V, which has spin 7/2 and Q = −52 mb (Stone, IAEA, INDC(NDS)-0833, 2021). A site's number counts its element's sites in the structure's order. None is given as a value, since a gradient at V didn't settle.", "The gradient at V1 didn't settle, since its Vzz of about +0.14 changes by 0.07 on a coarser mesh of k-points.", "At V2, Vzz = −0.94 along c and η = 0.76, so ⁵¹V has C_Q = 1.18 MHz and its highest NQR line at 0.237 MHz. A coarser mesh of k-points changes it by 9%.", "At V3, Vzz = −0.48 along b and η = 0.97, so ⁵¹V has C_Q = 0.610 MHz and its highest NQR line at 0.117 MHz. A coarser mesh of k-points changes it by 16%.", "By Löwdin's projections, V2's d orbitals hold 3.95 electrons, and dxy + dx²−y² − (dxz + dyz)/2 − dz² is −0.04, with z along the axis of Vzz; V3's d orbitals hold 3.97 electrons, and dxy + dx²−y² − (dxz + dyz)/2 − dz² is −0.02, with z along the axis of Vzz. These counts move charge from anions to cations, so they compare only between sites with like neighbours, and to about 0.03 electron. A positive imbalance makes Vzz more positive, but uneven p orbitals, which aren't counted, often outweigh it.", "Vzz at other sites: W1 −0.99, W2 −1.25, Mo +1.52. Vzz at W2 is unsure, since it changes much with the k-points.", "At another element's site that isn't called unsure, a coarser mesh of k-points may change the gradient by up to a quarter, or by 0.04 × 10²¹ V/m² where it is small."]}, "run_times": {"this_property": ["r²SCAN single point with electric field gradients, 2 runs (8 atoms): 12 s (1,632 k-points) and 27 s (3,458 k-points) on 16 vCPUs (AMD EPYC).", "r²SCAN single point (8 atoms, 704 k-points): 38 s on 4 vCPUs (AMD EPYC).", "Together these used 13 vCPU-minutes."]}}